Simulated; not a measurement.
{"material": "amorphous SiO₂/largely crystalline HfO₂ with an oxide layer of 50% In and 50% Sn", "family": "dipole layers between amorphous silica and largely crystalline hafnia", "design": {"dopant": "Sn", "codopant": "In", "share": 50}, "added_cations_1e14_per_cm2": {"In": 3.63, "Sn": 3.63}, "method": "Learned potentials made this structure. NEP89 quenched the two films, and PET-MAD relaxed them, and then, with every mass set to 25 u, melted the middle of the stack at 5000 K, held it at 3200 K for 4.5 ps, cooled it to 1400 K in 9 ps and then to 100 K, and relaxed it. r²SCAN at 500 eV (PAW, Γ point, dipole correction) then relaxed it for up to 12 steps, towards 0.12 eV/Å. Atoms tagged 0 stayed where the potentials put them, and those tagged 2 moved as one body. The undoped stacks' and crystalline oxides' values were calculated beforehand in the DFT code, with the same PAW files. A threshold shift is the vacuum step of a blank, which is the same stack with a layer of HfO₂, less this stack's.", "check_against_measurements": "This method missed its check: for six elements, differences between mean shifts were 0.32 V off, where 0.25 was allowed and predicting no change gives 0.44. That supports a large change's direction, and not its size. The other quantities are unchecked. No measured shift was compared for In. No measured shift was compared for Sn.", "limits": "There is no silicon channel, gate metal or fixed charge, and the layer was put at the interface by hand. The potentials have no explicit long-range electrostatics. PET-MAD's energies favour large dipoles more than r²SCAN's do, so it probably exaggerates differences between layers. The slab's free faces can set its gap. The melt's height is fixed by an assumed volume for each oxide, which the added thickness mostly repeats.", "note": "This is one small glass. Its step scatters from glass to glass by 0.6 to 1.2 V, depending on the layer, so only the mean of many is a prediction. A state's shares are as the DFT code divides it among the atoms, and another division would give other shares.", "zero_of_the_shifts": "The blank only adds HfO₂ to HfO₂, which should shift nothing, yet its vacuum step lies 0.26 ± 0.05 V from that of the stack with no layer, for an unknown cause. So the zero of these shifts is unsure by about that much, and those from the blank were mostly more negative than the measured ones. This layer's mean shift is negative from the blank and positive from the stack with no layer, so the calculation doesn't show which way it moves a threshold.", "threshold_shift_of_all_cells_V": {"mean": -0.106, "standard_error": 0.069, "cells": 125, "mean_from_the_stack_with_no_layer": 0.149}, "r2SCAN": {"vacuum_step_hafnia_less_silica_eV": -0.455, "slab_gap_eV": 2.261, "highest_filled_state_shares": {"Si": 0.0, "O": 0.96, "Hf": 0.04, "In": 0.0, "Sn": 0.0}, "lowest_empty_state_shares": {"Si": 0.02, "O": 0.57, "Hf": 0.05, "In": 0.09, "Sn": 0.27}, "threshold_shift_V": -0.949, "largest_force_left_eV_per_angstrom": 0.058, "dopants": {"In": {"effective_coordination_number": 4.85, "oxygen_bond_angstrom": 2.134, "share_of_its_oxygens_on_Si": 0.44, "share_of_its_oxygens_on_Hf": 0.56}, "Sn": {"effective_coordination_number": 4.71, "oxygen_bond_angstrom": 2.023, "share_of_its_oxygens_on_Si": 0.14, "share_of_its_oxygens_on_Hf": 0.57}}, "Si_O_Si_bridges": 43, "oxygens_on_one_Si": 10, "O_O_bonds": 0}, "structure_from_the_learned_potentials": {"cell_angstrom": [10.5, 10.5, 29.0], "elements": "Si O Si O O Si Si O Si O O O O Si O Si O O O O Si O Si O O Si Si Si O O O O Si O O Si O O O Si O O O Si O Si O O O O O O O Si Si O O O O O O O Si Si Si O Si O O Si O O O Hf O O O Hf Hf O Hf O O O O O O O O O O Hf O O O Hf O O O Hf O O O O O Hf O O O Hf O Hf O Hf Hf O Hf O O O O O Hf Hf O Hf Hf O O O Hf O Hf Hf O O Hf O O O Hf O Hf Hf In In O O O O O O Sn Sn O O O Sn O O Sn In O O O In", "tags": "0000110001101111111110100001111010101101010011010100110011100000000011001221112122121221222111111121221122212212212212111222111122122112212221111111111111111111111111", "positions_angstrom": [[4.75, 7.036, 8.744], [2.42, 5.132, 5.999], [0.911, 1.338, 6.264], [9.968, 1.146, 5.494], [7.441, 0.903, 12.564], [7.241, 5.581, 9.398], [4.015, 5.354, 6.376], [6.361, 6.863, 8.954], [9.177, 10.267, 5.928], [10.202, 7.428, 9.89], [4.827, 0.591, 11.887], [8.077, 5.046, 8.097], [2.803, 3.378, 13.18], [3.792, 1.156, 10.694], [6.25, 4.664, 10.357], [0.927, 10.347, 10.621], [2.428, 4.638, 10.739], [0.517, 9.819, 12.096], [4.402, 0.718, 9.274], [1.498, 9.168, 9.652], [1.619, 4.907, 9.376], [4.184, 5.686, 7.985], [5.265, 8.073, 11.557], [8.884, 2.545, 8.209], [4.571, 6.675, 5.588], [6.017, 2.934, 6.351], [1.333, 4.062, 6.592], [6.473, 0.343, 11.458], [4.316, 8.54, 12.826], [6.13, 6.802, 12.036], [2.233, 0.817, 10.847], [9.097, 10.41, 7.568], [9.868, 6.039, 10.655], [2.568, 8.235, 5.607], [4.049, 2.733, 10.813], [8.727, 3.839, 7.236], [8.562, 10.384, 17.004], [6.825, 1.092, 10.029], [7.56, 3.459, 6.147], [0.742, 9.943, 13.726], [10.188, 4.301, 6.599], [7.172, 4.635, 13.018], [1.618, 2.688, 5.758], [0.97, 7.788, 8.96], [1.923, 6.473, 8.988], [10.467, 4.836, 13.371], [4.386, 8.223, 7.684], [10.343, 5.953, 12.189], [6.209, 0.022, 7.603], [10.109, 0.625, 9.965], [0.701, 8.116, 7.425], [10.209, 9.089, 5.407], [0.049, 4.838, 9.787], [3.376, 3.826, 11.757], [6.171, 10.5, 5.973], [0.667, 1.459, 7.863], [8.287, 5.964, 10.557], [4.542, 4.865, 12.343], [4.347, 7.587, 10.258], [5.818, 1.536, 5.512], [7.659, 10.104, 5.397], [1.819, 3.884, 8.114], [4.148, 8.184, 6.062], [5.887, 1.155, 8.713], [1.2, 8.951, 6.121], [4.926, 4.071, 5.959], [9.696, 1.158, 8.453], [5.078, 9.391, 5.472], [9.416, 5.074, 14.614], [6.148, 5.184, 11.926], [1.77, 10.483, 6.133], [5.759, 2.565, 7.922], [5.758, 3.345, 17.167], [4.267, 2.48, 23.178], [0.267, 9.483, 21.59], [7.179, 3.982, 19.956], [2.582, 1.413, 17.214], [4.807, 7.062, 19.644], [6.933, 7.729, 22.076], [2.196, 0.286, 13.937], [4.27, 5.978, 23.177], [3.124, 0.73, 23.6], [9.446, 0.175, 19.457], [5.566, 7.728, 23.548], [1.931, 4.268, 17.657], [0.269, 5.982, 21.59], [5.518, 9.482, 21.592], [8.05, 2.433, 18.257], [0.314, 4.229, 23.545], [8.043, 2.479, 21.787], [8.046, 5.98, 21.785], [2.086, 2.493, 18.89], [6.836, 7.75, 19.952], [5.453, 5.391, 15.042], [6.212, 10.278, 15.017], [4.084, 4.741, 17.463], [4.049, 3.208, 19.017], [1.469, 7.694, 19.986], [8.374, 4.23, 23.598], [1.121, 5.88, 19.143], [5.515, 2.481, 21.591], [3.125, 7.73, 23.599], [1.784, 0.652, 19.846], [9.311, 8.09, 19.089], [0.264, 2.478, 21.587], [9.519, 2.478, 23.174], [3.123, 4.23, 23.603], [0.89, 8.537, 14.478], [5.565, 4.229, 23.547], [9.522, 9.479, 23.178], [6.784, 0.725, 19.94], [9.518, 5.978, 23.175], [0.317, 0.731, 23.547], [7.913, 6.455, 18.52], [1.682, 4.23, 22.074], [2.795, 9.481, 21.788], [3.581, 5.096, 14.417], [5.518, 5.979, 21.59], [4.391, 1.483, 14.712], [8.02, 5.698, 16.75], [1.359, 4.077, 20.054], [8.376, 0.732, 23.602], [4.269, 9.48, 23.177], [6.932, 0.73, 22.076], [0.567, 6.542, 17.265], [0.505, 9.432, 19.42], [7.419, 5.709, 14.848], [3.242, 5.998, 18.94], [2.792, 2.481, 21.789], [2.796, 5.979, 21.788], [6.017, 2.469, 19.119], [5.565, 0.731, 23.549], [1.682, 0.729, 22.073], [3.583, 10.127, 17.639], [3.664, 9.269, 15.846], [8.044, 9.48, 21.794], [1.684, 7.73, 22.074], [0.235, 2.68, 15.665], [8.375, 7.727, 23.602], [0.316, 7.731, 23.546], [6.931, 4.23, 22.074], [9.51, 5.12, 19.132], [7.839, 9.59, 19.11], [9.228, 3.226, 19.734], [0.472, 4.785, 16.167], [1.84, 7.873, 16.157], [7.666, 7.64, 14.53], [7.877, 2.186, 15.379], [10.009, 0.328, 14.328], [1.623, 9.319, 17.701], [0.029, 2.43, 18.377], [7.216, 8.294, 17.528], [5.949, 1.738, 15.951], [4.251, 10.076, 14.079], [5.382, 0.771, 17.647], [10.231, 3.338, 12.804], [5.74, 5.944, 18.327], [7.611, 9.099, 15.775], [1.356, 5.194, 14.222], [6.367, 9.235, 11.213], [9.334, 1.749, 16.838], [8.935, 1.934, 13.495], [4.283, 8.766, 18.878], [3.174, 6.268, 16.02], [3.479, 3.69, 15.732], [2.29, 2.063, 15.136]]}, "structure_after_r2SCAN": {"cell_angstrom": [10.5, 10.5, 29.0], "elements": "Si O Si O O Si Si O Si O O O O Si O Si O O O O Si O Si O O Si Si Si O O O O Si O O Si O O O Si O O O Si O Si O O O O O O O Si Si O O O O O O O Si Si Si O Si O O Si O O O Hf O O O Hf Hf O Hf O O O O O O O O O O Hf O O O Hf O O O Hf O O O O O Hf O O O Hf O Hf O Hf Hf O Hf O O O O O Hf Hf O Hf Hf O O O Hf O Hf Hf O O Hf O O O Hf O Hf Hf In In O O O O O O Sn Sn O O O Sn O O Sn In O O O In", "tags": "0000110001101111111110100001111010101101010011010100110011100000000011001221112122121221222111111121221122212212212212111222111122122112212221111111111111111111111111", "positions_angstrom": [[4.75, 7.036, 8.744], [2.42, 5.132, 5.999], [0.911, 1.338, 6.264], [9.968, 1.146, 5.494], [7.378, 0.812, 12.539], [7.21, 5.561, 9.375], [4.015, 5.354, 6.376], [6.361, 6.863, 8.954], [9.177, 10.267, 5.928], [10.151, 7.456, 9.826], [4.759, 0.51, 11.805], [8.077, 5.046, 8.097], [2.645, 3.262, 13.048], [3.749, 1.096, 10.616], [6.186, 4.615, 10.252], [0.889, 10.324, 10.579], [2.277, 4.554, 10.706], [0.412, 9.728, 11.986], [4.38, 0.689, 9.201], [1.509, 9.167, 9.617], [1.538, 4.908, 9.342], [4.184, 5.686, 7.985], [5.203, 7.987, 11.546], [8.884, 2.545, 8.209], [4.571, 6.675, 5.588], [6.017, 2.934, 6.351], [1.333, 4.062, 6.592], [6.415, 0.252, 11.438], [4.199, 8.449, 12.752], [6.026, 6.679, 12.015], [2.193, 0.785, 10.82], [9.097, 10.41, 7.568], [9.802, 6.066, 10.572], [2.568, 8.235, 5.607], [3.993, 2.678, 10.716], [8.727, 3.839, 7.236], [8.335, 10.248, 16.761], [6.797, 1.03, 10.031], [7.56, 3.459, 6.147], [0.577, 9.849, 13.612], [10.188, 4.301, 6.599], [7.009, 4.422, 12.881], [1.618, 2.688, 5.758], [0.97, 7.788, 8.96], [1.908, 6.469, 9.008], [10.358, 4.775, 13.198], [4.386, 8.223, 7.684], [10.325, 5.956, 12.079], [6.209, 0.022, 7.603], [10.084, 0.625, 9.95], [0.701, 8.116, 7.425], [10.209, 9.089, 5.407], [-0.047, 4.877, 9.662], [3.251, 3.72, 11.656], [6.171, 10.5, 5.973], [0.667, 1.459, 7.863], [8.223, 5.963, 10.55], [4.392, 4.787, 12.208], [4.296, 7.53, 10.237], [5.818, 1.536, 5.512], [7.659, 10.104, 5.397], [1.819, 3.884, 8.114], [4.148, 8.184, 6.062], [5.887, 1.155, 8.713], [1.2, 8.951, 6.121], [4.926, 4.071, 5.959], [9.696, 1.158, 8.453], [5.078, 9.391, 5.472], [9.236, 4.962, 14.384], [6.003, 5.062, 11.829], [1.77, 10.483, 6.133], [5.759, 2.565, 7.922], [5.557, 3.263, 16.95], [3.996, 2.377, 22.893], [-0.004, 9.381, 21.305], [6.941, 3.901, 19.677], [2.333, 1.34, 16.965], [4.539, 6.963, 19.412], [6.662, 7.627, 21.79], [2.025, 0.191, 13.813], [3.998, 5.876, 22.892], [2.853, 0.628, 23.315], [9.184, 0.075, 19.157], [5.295, 7.625, 23.262], [1.686, 4.161, 17.401], [-0.002, 5.879, 21.304], [5.246, 9.38, 21.306], [7.818, 2.306, 18.032], [0.043, 4.127, 23.259], [7.772, 2.377, 21.501], [7.774, 5.877, 21.499], [1.853, 2.402, 18.653], [6.571, 7.655, 19.675], [5.293, 5.359, 14.825], [5.996, 10.182, 14.811], [3.874, 4.654, 17.268], [3.807, 3.094, 18.775], [1.211, 7.604, 19.706], [8.102, 4.127, 23.312], [0.872, 5.789, 18.898], [5.243, 2.378, 21.306], [2.854, 7.628, 23.314], [1.555, 0.538, 19.557], [9.039, 7.979, 18.828], [-0.007, 2.376, 21.302], [9.247, 2.376, 22.889], [2.851, 4.128, 23.317], [0.709, 8.42, 14.308], [5.293, 4.126, 23.262], [9.25, 9.376, 22.893], [6.522, 0.603, 19.668], [9.247, 5.876, 22.89], [0.046, 0.628, 23.262], [7.654, 6.333, 18.285], [1.411, 4.127, 21.789], [2.524, 9.378, 21.502], [3.41, 5.045, 14.261], [5.246, 5.877, 21.305], [4.213, 1.434, 14.494], [7.83, 5.56, 16.52], [1.091, 3.973, 19.78], [8.104, 0.629, 23.317], [3.998, 9.377, 22.891], [6.661, 0.627, 21.791], [0.339, 6.453, 17.036], [0.234, 9.331, 19.144], [7.25, 5.63, 14.631], [2.993, 5.885, 18.724], [2.521, 2.378, 21.504], [2.525, 5.876, 21.502], [5.782, 2.349, 18.874], [5.294, 0.629, 23.264], [1.41, 0.626, 21.787], [3.318, 10.055, 17.451], [3.466, 9.177, 15.687], [7.773, 9.378, 21.508], [1.412, 7.627, 21.788], [-0.026, 2.567, 15.424], [8.104, 7.624, 23.316], [0.045, 7.628, 23.26], [6.66, 4.127, 21.788], [9.27, 5.012, 18.851], [7.575, 9.474, 18.829], [8.981, 3.136, 19.487], [0.166, 4.662, 16.003], [1.654, 7.749, 15.973], [7.577, 7.546, 14.289], [7.683, 2.104, 15.213], [9.849, 0.246, 14.184], [1.356, 9.25, 17.435], [-0.211, 2.346, 18.13], [6.952, 8.166, 17.246], [5.75, 1.669, 15.737], [4.057, 10.01, 13.955], [5.142, 0.679, 17.405], [10.117, 3.308, 12.558], [5.491, 5.844, 18.101], [7.395, 8.995, 15.519], [1.201, 5.1, 14.111], [6.315, 9.139, 11.214], [9.118, 1.597, 16.642], [8.853, 1.943, 13.394], [3.996, 8.657, 18.642], [3.038, 6.196, 15.867], [3.341, 3.617, 15.537], [2.096, 2.028, 14.934]]}, "run_times": ["melt and quench of 2 cells with the learned potential PET-MAD, 64 runs (166 atoms): 2,500 to 6,075 s each on 4 vCPUs (AMD EPYC, Intel Xeon).", "r²SCAN relaxation, 127 runs (166 atoms): 131 to 1,155 s each on 16 vCPUs (AMD EPYC, Intel Xeon).", "HSE06 single point, 4 runs (166 atoms): 437 to 1,219 s each on 16 vCPUs (AMD EPYC, Intel Xeon)."]}